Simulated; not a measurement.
{"formula": "MnNiCuIn", "space_group": "F-43m", "property": "orbital make-up of the electronic states", "method": {"name": "r²SCAN, with Löwdin's projections of the states", "program": "our DFT code", "known_error": "In our tests on 61 crystals, our DFT code and VASP agreed within 0.05 eV on a centre and 1 point on a share nine times in ten, but another choice of orbitals often changes a share by 10 to 60% of itself, and typically moves a centre by 0.1 eV, or by 0.3 for an early metal's d and 0.7 for a metal's p."}, "notes": ["Our DFT code projects the states on free atoms' orbitals, made orthogonal by Löwdin's method, and our own script averages over energy, so counts and shares are approximate.", "A shell's centre is the mean energy of the middle 80% of its filled states, over all its element's atoms, and its marks are the means around their 10% and 90% points. Its count includes its share of the bonds, so a formally empty shell has one too.", "Energies are from the Fermi level, and states are counted down to −12 eV, or −17 for In 5s and In 5p. A shell may have gaps between its marks, so its centre is a mean and needn't be a level. Weight in a distant band can pull a mark far out, and the centre too.", "Densities of states are of both spins, and are converged to about 5%, except beside narrow peaks and in dips. Those at the Fermi level are averaged over about 0.1 eV, so beside a steep edge they take in its tail.", "The rest of the states lies in shells that aren't named, such as most elements' outer s, or in no orbital, as between the atoms. Most metals' empty p shells aren't projected on, so their neighbours' counts and shares take in part of that weight.", "These states are calculated without spin–orbit coupling, which would split In 5p.", "The remaining notes are on the crystal's structure and ground state.", "r²SCAN can give a metal moments that are too large, or that the real one lacks, and can choose the wrong order."], "values": {"filled_shells": {"Mn 3d": {"electrons_per_atom": 5.6, "centre_eV": -3.13, "lower_mark_eV": -4.6, "upper_mark_eV": -1.3}, "Ni 3d": {"electrons_per_atom": 9.0, "centre_eV": -1.77, "lower_mark_eV": -3.2, "upper_mark_eV": -0.9}, "Cu 3d": {"electrons_per_atom": 9.7, "centre_eV": -3.48, "lower_mark_eV": -4.4, "upper_mark_eV": -2.4}, "In 5s": {"electrons_per_atom": 1.3, "centre_eV": -6.75, "lower_mark_eV": -9.0, "upper_mark_eV": -2.3}, "In 5p": {"electrons_per_atom": 2.9, "centre_eV": -3.57, "lower_mark_eV": -6.5, "upper_mark_eV": -0.7}}, "states_at_the_fermi_level_per_eV_per_atom": 0.43, "mean_states_per_eV_per_atom_in_ranges_from_the_fermi_level": {"−1.5 to 0 eV": 0.75, "−0.3 to 0 eV": 0.47, "0 to 0.3 eV": 0.43, "0 to 1.5 eV": 0.37}, "shares_at_the_fermi_level_percent": {"Ni 3d": 28, "In 5p": 24, "Mn 3d": 23, "Cu 3d": 6, "In 5s": 3, "the rest": 14}, "states_at_the_fermi_level_per_eV_per_atom_of_its_element": {"Mn 3d": 0.4, "Ni 3d": 0.49, "Cu 3d": 0.11, "In 5s": 0.058, "In 5p": 0.42}}, "structure": {"cell": {"a": 6.093}, "sites": [["Mn", "4a", 0, 0, 0], ["Ni", "4c", 0.25, 0.25, 0.25], ["Cu", "4d", 0.75, 0.75, 0.75], ["In", "4b", 0.5, 0.5, 0.5]], "relaxed_in": "r²SCAN", "starting_structure": "a calculated one from the Open Quantum Materials Database"}, "ground_state": {"method": "r²SCAN", "program": "our DFT code", "energy_above_hull_meV_per_atom": 55, "magnetic_order": "ferromagnetic"}, "notes_on_the_results": {"notes": ["Within 1.5 eV of the Fermi level the density of states, per eV and atom and averaged over about 0.1 eV, is highest (3.42) at the lower end of that range. Within 1.5 eV of the Fermi level it is lowest (0.27) at +0.85 eV."]}, "run_times": {"this_property": ["Our DFT code, r²SCAN single point with density of states (4 atoms, 10×10×10 k-mesh, 19×19×19 k-mesh for the density of states, spin-polarised): 48 s on 4 vCPUs (AMD EPYC)."]}}